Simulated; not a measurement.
{"series": "Ions by the loss of O from OsO2Clₙ, in the gas", "what_changes": "the number of Cl ligands, n", "about": "These values are gathered from the members' own records, and the series may have further members that aren't given here. A pair of members is compared in the methods that have both. The methods disagree on it if two put it in opposite orders, each by more than any stated margin, and it's otherwise too close to tell if one is within that margin. Signs are counted likewise. A percentage is null where the mean size is within the margin. Agreement between methods doesn't show that they're right.", "quantities": [{"quantity": "the threshold at 0 K of dissociative attachment, with the electron on what is lost, in eV", "methods_and_checks": ["A threshold is the least energy that an electron has to bring for the parts at rest, with no barrier or resonance calculated, and a negative one means that the step gives out energy. Single points in PySCF, in a triple-zeta basis with diffuse functions (quadruple zeta for CCSD(T)), on ωB97X-D3(BJ) structures, with a shared spin–orbit shift and, unless the value is vertical, zero-point energy. A member may never have been made. Each ion has the lowest form that any start reached. Other isomers weren't searched for, and may lie lower. Thresholds of attachment aren't checked against measurements."], "members": [{"member": "e⁻ + OsO2 → OsO + O⁻", "note": "The methods disagree on the spin of OsO: the triplet is lower in B2GP-PLYP-D3(BJ), by up to 0.03 eV. The relaxed OsO is taken as the singlet in every method. The methods disagree on the spin of OsO: the quintet is lower in PBE0-D3(BJ) and r²SCAN-D4, by up to 0.13 eV. The relaxed OsO is taken as the singlet in every method. Its own record has more doubts.", "ωB97M-V": 4.87, "PBE0-D3(BJ)": 5.08, "r²SCAN-D4": 5.36, "B2GP-PLYP-D3(BJ)": 5.32, "CCSD(T)": 5.09}, {"member": "e⁻ + OsO2Cl → OsOCl + O⁻", "note": "The spin–orbit shift, which is only rough for a transition metal's ions, is 0.31 eV for this value.", "ωB97M-V": 4.27, "PBE0-D3(BJ)": 4.53, "r²SCAN-D4": 4.88, "B2GP-PLYP-D3(BJ)": 4.79, "CCSD(T)": 4.55}, {"member": "e⁻ + OsO2Cl2 → OsOCl2 + O⁻", "ωB97M-V": 3.01, "PBE0-D3(BJ)": 3.29, "r²SCAN-D4": 3.66, "B2GP-PLYP-D3(BJ)": 3.57, "CCSD(T)": 3.35}], "agreement": {"margin": 0.05, "all methods": {"on_each_member's_sign": {"agree": 3, "disagree": 0}, "on_each_pair's_order": {"agree": 3, "disagree": 0}}, "PBE0-D3(BJ) against ωB97M-V": {"on_each_member's_sign": {"agree": 3, "disagree": 0}, "on_each_pair's_order": {"agree": 3, "disagree": 0}, "mean_difference": 0.25, "mean_absolute_difference_as_percent_of_the_mean_size": 6.2, "mean_absolute_difference_in_changes_between_members_as_percent_of_their_mean_size": 3.8}, "r²SCAN-D4 against ωB97M-V": {"on_each_member's_sign": {"agree": 3, "disagree": 0}, "on_each_pair's_order": {"agree": 3, "disagree": 0}, "mean_difference": 0.583, "mean_absolute_difference_as_percent_of_the_mean_size": 14.4, "mean_absolute_difference_in_changes_between_members_as_percent_of_their_mean_size": 8.6}, "B2GP-PLYP-D3(BJ) against ωB97M-V": {"on_each_member's_sign": {"agree": 3, "disagree": 0}, "on_each_pair's_order": {"agree": 3, "disagree": 0}, "mean_difference": 0.51, "mean_absolute_difference_as_percent_of_the_mean_size": 12.6, "mean_absolute_difference_in_changes_between_members_as_percent_of_their_mean_size": 5.9}, "CCSD(T) against ωB97M-V": {"on_each_member's_sign": {"agree": 3, "disagree": 0}, "on_each_pair's_order": {"agree": 3, "disagree": 0}, "mean_difference": 0.28, "mean_absolute_difference_as_percent_of_the_mean_size": 6.9, "mean_absolute_difference_in_changes_between_members_as_percent_of_their_mean_size": 6.5}}}, {"quantity": "the threshold at 0 K of dissociative ionisation, in eV", "methods_and_checks": ["A threshold is the least energy that an electron has to bring for the parts at rest, with no barrier or resonance calculated, and a negative one means that the step gives out energy. Single points in PySCF, in a triple-zeta basis with diffuse functions (quadruple zeta for CCSD(T)), on ωB97X-D3(BJ) structures, with a shared spin–orbit shift and, unless the value is vertical, zero-point energy. A member may never have been made. Each ion has the lowest form that any start reached. Other isomers weren't searched for, and may lie lower. The check that follows covers only the members that are marked as within it. On 16 measured thresholds of dissociative ionisation (of halomethanes, three hydrides and three carbonyls), ωB97M-V is off by a mean of 0.25 eV (2.1%), which passes the limit of 3% that was set beforehand, as do its trends."], "members": [{"member": "e⁻ + OsO2 → OsO⁺ + O + 2 e⁻", "note": "CCSD(T) is unsure, since its triples move it by 0.94 eV for this value. The quartet of OsO⁺ lies too close to its sextet to be sure of its spin. Its own record has more doubts.", "ωB97M-V": 15.24, "PBE0-D3(BJ)": 15.11, "r²SCAN-D4": 15.66, "B2GP-PLYP-D3(BJ)": 15.57, "CCSD(T)": 15.34}, {"member": "e⁻ + OsO2Cl → OsOCl⁺ + O + 2 e⁻", "note": "The methods disagree on the spin of OsOCl⁺: the singlet is lower in B2GP-PLYP-D3(BJ), by up to 0.04 eV. The relaxed OsOCl⁺ is taken as the triplet in every method. CCSD(T) is unsure, since its triples move it by 0.64 eV for this value.", "ωB97M-V": 15.15, "PBE0-D3(BJ)": 15.18, "r²SCAN-D4": 15.52, "B2GP-PLYP-D3(BJ)": 15.55, "CCSD(T)": 15.33}, {"member": "e⁻ + OsO2Cl2 → OsOCl2⁺ + O + 2 e⁻", "ωB97M-V": 13.74, "PBE0-D3(BJ)": 13.73, "r²SCAN-D4": 13.97, "B2GP-PLYP-D3(BJ)": 14.04, "CCSD(T)": 13.93}], "agreement": {"margin": 0.05, "all methods": {"on_each_member's_sign": {"agree": 3, "disagree": 0}, "on_each_pair's_order": {"agree": 2, "disagree": 1}}, "PBE0-D3(BJ) against ωB97M-V": {"on_each_member's_sign": {"agree": 3, "disagree": 0}, "on_each_pair's_order": {"agree": 2, "disagree": 1}, "mean_difference": -0.0367, "mean_absolute_difference_as_percent_of_the_mean_size": 0.4, "mean_absolute_difference_in_changes_between_members_as_percent_of_their_mean_size": 10.7}, "r²SCAN-D4 against ωB97M-V": {"on_each_member's_sign": {"agree": 3, "disagree": 0}, "on_each_pair's_order": {"agree": 3, "disagree": 0}, "mean_difference": 0.34, "mean_absolute_difference_as_percent_of_the_mean_size": 2.3, "mean_absolute_difference_in_changes_between_members_as_percent_of_their_mean_size": 12.7}, "B2GP-PLYP-D3(BJ) against ωB97M-V": {"on_each_member's_sign": {"agree": 3, "disagree": 0}, "on_each_pair's_order": {"agree": 2, "disagree": 0, "too_close_to_tell": 1}, "mean_difference": 0.343, "mean_absolute_difference_as_percent_of_the_mean_size": 2.3, "mean_absolute_difference_in_changes_between_members_as_percent_of_their_mean_size": 6.7}, "CCSD(T) against ωB97M-V": {"on_each_member's_sign": {"agree": 3, "disagree": 0}, "on_each_pair's_order": {"agree": 2, "disagree": 0, "too_close_to_tell": 1}, "mean_difference": 0.157, "mean_absolute_difference_as_percent_of_the_mean_size": 1.1, "mean_absolute_difference_in_changes_between_members_as_percent_of_their_mean_size": 6.0}}}, {"quantity": "the threshold at 0 K of dissociative attachment, with the electron on what remains, in eV", "methods_and_checks": ["A threshold is the least energy that an electron has to bring for the parts at rest, with no barrier or resonance calculated, and a negative one means that the step gives out energy. Single points in PySCF, in a triple-zeta basis with diffuse functions (quadruple zeta for CCSD(T)), on ωB97X-D3(BJ) structures, with a shared spin–orbit shift and, unless the value is vertical, zero-point energy. A member may never have been made. Each ion has the lowest form that any start reached. Other isomers weren't searched for, and may lie lower. Thresholds of attachment aren't checked against measurements."], "members": [{"member": "e⁻ + OsO2 → OsO⁻ + O", "ωB97M-V": 4.21, "PBE0-D3(BJ)": 4.33, "r²SCAN-D4": 4.72, "B2GP-PLYP-D3(BJ)": 4.63, "CCSD(T)": 4.42}, {"member": "e⁻ + OsO2Cl → OsOCl⁻ + O", "note": "In ωB97M-V, OsOCl⁻ is a mixture of spins (⟨S²⟩ is 0.23, against 0.00 for a pure singlet), and no energy is corrected for that.", "ωB97M-V": 3.46, "PBE0-D3(BJ)": 3.7, "r²SCAN-D4": 4.13, "B2GP-PLYP-D3(BJ)": 3.97, "CCSD(T)": 3.53}, {"member": "e⁻ + OsO2Cl2 → OsOCl2⁻ + O", "note": "CCSD(T) is unsure, since its triples move it by 0.75 eV for this value.", "ωB97M-V": 2.05, "PBE0-D3(BJ)": 2.3, "r²SCAN-D4": 2.85, "B2GP-PLYP-D3(BJ)": 2.68, "CCSD(T)": 2.38}], "agreement": {"margin": 0.05, "all methods": {"on_each_member's_sign": {"agree": 3, "disagree": 0}, "on_each_pair's_order": {"agree": 3, "disagree": 0}}, "PBE0-D3(BJ) against ωB97M-V": {"on_each_member's_sign": {"agree": 3, "disagree": 0}, "on_each_pair's_order": {"agree": 3, "disagree": 0}, "mean_difference": 0.203, "mean_absolute_difference_as_percent_of_the_mean_size": 6.3, "mean_absolute_difference_in_changes_between_members_as_percent_of_their_mean_size": 6.0}, "r²SCAN-D4 against ωB97M-V": {"on_each_member's_sign": {"agree": 3, "disagree": 0}, "on_each_pair's_order": {"agree": 3, "disagree": 0}, "mean_difference": 0.66, "mean_absolute_difference_as_percent_of_the_mean_size": 20.4, "mean_absolute_difference_in_changes_between_members_as_percent_of_their_mean_size": 13.4}, "B2GP-PLYP-D3(BJ) against ωB97M-V": {"on_each_member's_sign": {"agree": 3, "disagree": 0}, "on_each_pair's_order": {"agree": 3, "disagree": 0}, "mean_difference": 0.52, "mean_absolute_difference_as_percent_of_the_mean_size": 16.0, "mean_absolute_difference_in_changes_between_members_as_percent_of_their_mean_size": 9.7}, "CCSD(T) against ωB97M-V": {"on_each_member's_sign": {"agree": 3, "disagree": 0}, "on_each_pair's_order": {"agree": 3, "disagree": 0}, "mean_difference": 0.203, "mean_absolute_difference_as_percent_of_the_mean_size": 6.3, "mean_absolute_difference_in_changes_between_members_as_percent_of_their_mean_size": 12.0}}}]}